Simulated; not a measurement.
{"material": "amorphous SiO₂/largely crystalline HfO₂ with an oxide layer of 50% Al and 50% Tc", "family": "dipole layers between amorphous silica and largely crystalline hafnia", "design": {"dopant": "Tc", "codopant": "Al", "share": 50}, "added_cations_1e14_per_cm2": {"Al": 3.63, "Tc": 3.63}, "method": "Learned potentials made this structure. NEP89 quenched the two films, and PET-MAD relaxed them, and then, with every mass set to 25 u, melted the middle of the stack at 5000 K, held it at 3200 K for 4.5 ps, cooled it to 1400 K in 9 ps and then to 100 K, and relaxed it. r²SCAN at 500 eV (PAW, Γ point, dipole correction) then relaxed it for up to 12 steps, towards 0.12 eV/Å. Atoms tagged 0 stayed where the potentials put them, and those tagged 2 moved as one body. The undoped stacks' and crystalline oxides' values were calculated beforehand in the DFT code, with the same PAW files. A threshold shift is the vacuum step of a blank, which is the same stack with a layer of HfO₂, less this stack's. In trials with Tc alone, no chain of bonds joined the silica to the hafnia in 8 of 11 cells. The shift of such a cell is that of two separate faces with the oxide between them, and not of a bonded gate stack.", "check_against_measurements": "This method missed its check: for six elements, differences between mean shifts were 0.32 V off, where 0.25 was allowed and predicting no change gives 0.44. That supports a large change's direction, and not its size. The other quantities are unchecked. Measured with Al alone, in other stacks: +40 mV for each 10¹⁴/cm² (Suarez-Segovia et al., IEEE Electron Device Letters), and +0.12 V for 0.56 nm of its oxide (Zheng et al., IEEE Transactions on Electron Devices, 2022). No measured shift was compared for Tc.", "limits": "There is no silicon channel, gate metal or fixed charge, and the layer was put at the interface by hand. The potentials have no explicit long-range electrostatics. PET-MAD's energies favour large dipoles more than r²SCAN's do, so it probably exaggerates differences between layers. The slab's free faces can set its gap. The melt's height is fixed by an assumed volume for each oxide, which the added thickness mostly repeats.", "note": "This is one small glass. Its step scatters from glass to glass by 0.6 to 1.2 V, depending on the layer, so only the mean of many is a prediction. A state's shares are as the DFT code divides it among the atoms, and another division would give other shares.", "zero_of_the_shifts": "The blank only adds HfO₂ to HfO₂, which should shift nothing, yet its vacuum step lies 0.26 ± 0.05 V from that of the stack with no layer, for an unknown cause. So the zero of these shifts is unsure by about that much, and those from the blank were mostly more negative than the measured ones.", "r2SCAN": {"vacuum_step_hafnia_less_silica_eV": -1.684, "slab_gap_eV": 1.446, "highest_filled_state_shares": {"O": 0.96, "Si": 0.04, "Hf": 0.0, "Tc": 0.0, "Al": 0.0}, "lowest_empty_state_shares": {"O": 0.48, "Si": 0.0, "Hf": 0.02, "Tc": 0.49, "Al": 0.01}, "threshold_shift_V": -0.138, "largest_force_left_eV_per_angstrom": 0.113, "dopants": {"Al": {"effective_coordination_number": 4.39, "oxygen_bond_angstrom": 1.802, "share_of_its_oxygens_on_Si": 0.07, "share_of_its_oxygens_on_Hf": 0.73}, "Tc": {"effective_coordination_number": 3.85, "oxygen_bond_angstrom": 1.725, "share_of_its_oxygens_on_Si": 0.12, "share_of_its_oxygens_on_Hf": 0.31}}, "Si_O_Si_bridges": 46, "oxygens_on_one_Si": 4, "O_O_bonds": 0}, "structure_from_the_learned_potentials": {"cell_angstrom": [10.5, 10.5, 30.0], "elements": "O O Si O O O O O O Si Si Si Si O O Si O Si O O O Si Si O O Si O O Si O O O O Si O Si Si O O Si O O O O O O O O Si O O O Si O O O O Si Si Si Si O Si Si O O O O O Si O O Hf O O Hf O Hf Hf O O O Hf Hf O O Hf O Hf O Hf O O O Hf O Hf O O O O O Hf O O O O O O O O O O O O O O O O Hf O O Hf Hf O O O Hf O O Hf Hf O O O Hf O O Hf Hf O Hf Hf Hf Tc O O Tc Al O O O O O O O O O Al O Al O O O O O Al O O O Tc Tc", "tags": "1100100101001000111011101110101010011110011010010110010101100001001110102121212121212111222222121111122122221112111121111112112222112222122121221111111111111111111111111111", "positions_angstrom": [[2.182, 4.239, 11.9], [4.432, 8.341, 9.696], [0.344, 5.976, 5.989], [9.718, 9.804, 5.177], [5.54, 5.176, 9.977], [4.152, 6.838, 7.675], [7.251, 0.693, 5.061], [0.462, 4.918, 9.821], [0.529, 8.757, 7.296], [8.387, 9.913, 10.441], [0.458, 9.596, 8.668], [3.5, 6.407, 6.248], [5.764, 5.543, 11.557], [6.832, 5.11, 6.539], [0.654, 3.058, 7.72], [5.507, 4.121, 6.407], [7.084, 10.336, 9.53], [8.384, 7.244, 11.945], [8.31, 5.35, 9.055], [6.113, 8.684, 7.681], [1.325, 2.501, 10.141], [4.56, 4.051, 9.329], [9.4, 5.104, 10.275], [4.323, 5.068, 5.792], [0.289, 9.049, 12.385], [1.599, 9.266, 11.515], [5.458, 4.135, 12.344], [5.189, 3.599, 7.915], [0.315, 2.068, 8.945], [5.562, 2.706, 5.535], [7.211, 6.116, 11.935], [8.28, 10.356, 7.265], [8.812, 0.736, 11.341], [6.818, 10.139, 7.948], [4.544, 0.043, 5.145], [1.755, 4.067, 10.283], [5.439, 2.657, 11.606], [4.867, 9.438, 11.964], [9.52, 9.381, 9.424], [5.759, 1.071, 5.698], [3.595, 9.379, 7.296], [4.758, 6.742, 11.891], [2.998, 4.54, 9.361], [9.48, 6.137, 6.918], [4.514, 2.745, 10.28], [8.721, 3.647, 7.269], [3.735, 7.748, 5.286], [1.492, 9.276, 9.856], [0.486, 8.895, 5.662], [9.246, 2.158, 9.35], [9.529, 6.483, 11.1], [1.92, 6.02, 6.466], [4.563, 8.34, 8.1], [9.048, 3.784, 11.226], [1.916, 9.595, 5.217], [6.924, 2.382, 11.041], [0.292, 7.362, 5.092], [4.191, 8.129, 11.288], [3.961, 0.11, 12.651], [8.717, 0.44, 5.793], [3.476, 9.358, 5.667], [0.119, 4.393, 5.51], [10.071, 3.192, 6.504], [8.508, 2.27, 10.805], [9.642, 1.796, 5.792], [0.574, 0.648, 8.292], [2.639, 8.019, 11.702], [2.498, 0.113, 11.918], [3.789, 10.274, 14.184], [8.234, 5.179, 7.406], [7.902, 8.655, 11.334], [5.866, 0.78, 7.295], [6.612, 5.955, 23.412], [1.569, 0.304, 19.13], [4.863, 7.068, 23.121], [6.813, 6.888, 19.439], [6.61, 4.582, 24.884], [1.456, 4.48, 20.837], [1.364, 3.291, 24.512], [6.691, 5.803, 21.226], [3.113, 4.582, 24.883], [6.215, 8.721, 20.098], [8.363, 8.541, 24.508], [3.063, 1.843, 19.674], [1.365, 9.796, 22.925], [2.939, 0.652, 21.299], [8.268, 4.43, 20.792], [6.44, 3.314, 20.805], [3.111, 5.955, 23.409], [3.112, 9.832, 24.884], [10.113, 0.708, 23.408], [10.112, 4.584, 24.885], [3.113, 2.141, 24.939], [6.613, 7.391, 24.937], [1.615, 9.62, 20.839], [1.364, 4.546, 22.928], [10.26, 6.887, 19.16], [10.098, 5.357, 21.166], [0.578, 2.996, 13.877], [1.581, 5.741, 19.253], [8.935, 8.547, 15.728], [8.361, 4.546, 22.929], [8.363, 3.291, 24.512], [10.076, 0.146, 21.086], [10.113, 2.143, 24.936], [3.112, 7.391, 24.934], [4.863, 1.82, 23.121], [10.113, 7.394, 24.936], [6.746, 0.624, 21.281], [3.214, 3.34, 20.993], [8.575, 7.965, 19.782], [8.361, 9.796, 22.924], [3.197, 7.759, 17.999], [4.683, 3.205, 18.857], [4.773, 1.534, 12.534], [4.611, 1.562, 16.206], [8.362, 7.07, 23.12], [3.057, 5.842, 21.286], [7.13, 2.079, 17.592], [4.68, 9.117, 18.833], [4.772, 6.103, 19.515], [2.345, 10.114, 16.593], [4.11, 3.275, 16.826], [6.612, 0.705, 23.411], [8.365, 5.556, 19.095], [8.75, 3.672, 15.91], [10.112, 9.834, 24.878], [1.364, 8.541, 24.508], [4.862, 9.793, 22.927], [1.364, 1.823, 23.121], [8.091, 9.656, 20.794], [4.821, 4.533, 20.761], [4.864, 4.544, 22.926], [6.613, 2.141, 24.937], [6.613, 9.832, 24.883], [4.863, 8.539, 24.51], [1.132, 5.604, 14.142], [8.362, 1.822, 23.12], [3.112, 0.705, 23.412], [9.996, 1.386, 19.351], [1.362, 7.071, 23.119], [6.589, 1.707, 19.573], [10.112, 5.956, 23.412], [4.864, 3.29, 24.51], [1.779, 4.136, 13.694], [3.277, 8.538, 20.289], [10.308, 1.269, 17.438], [9.856, 8.867, 14.349], [1.466, 0.878, 17.378], [8.169, 0.318, 19.205], [9.57, 0.005, 14.188], [4.252, 5.548, 16.783], [0.479, 7.776, 17.616], [3.211, 7.651, 15.518], [5.963, 3.901, 15.859], [0.965, 2.742, 19.975], [4.878, 9.272, 16.75], [0.927, 8.51, 15.042], [1.875, 8.325, 16.675], [7.313, 1.675, 14.751], [3.05, 6.823, 19.633], [0.607, 7.976, 20.516], [8.892, 7.512, 13.449], [5.778, 7.006, 15.051], [4.766, 0.602, 19.164], [3.017, 3.762, 14.883], [3.982, 10.482, 15.838], [5.94, 7.448, 17.744], [8.638, 2.754, 19.837], [2.488, 2.31, 17.642], [7.325, 2.796, 15.993], [4.703, 7.168, 16.309]]}, "structure_after_r2SCAN": {"cell_angstrom": [10.5, 10.5, 30.0], "elements": "O O Si O O O O O O Si Si Si Si O O Si O Si O O O Si Si O O Si O O Si O O O O Si O Si Si O O Si O O O O O O O O Si O O O Si O O O O Si Si Si Si O Si Si O O O O O Si O O Hf O O Hf O Hf Hf O O O Hf Hf O O Hf O Hf O Hf O O O Hf O Hf O O O O O Hf O O O O O O O O O O O O O O O O Hf O O Hf Hf O O O Hf O O Hf Hf O O O Hf O O Hf Hf O Hf Hf Hf Tc O O Tc Al O O O O O O O O O Al O Al O O O O O Al O O O Tc Tc", "tags": "1100100101001000111011101110101010011110011010010110010101100001001110102121212121212111222222121111122122221112111121111112112222112222122121221111111111111111111111111111", "positions_angstrom": [[2.144, 4.429, 11.798], [4.425, 8.328, 9.708], [0.344, 5.976, 5.989], [9.718, 9.804, 5.177], [5.544, 5.199, 9.966], [4.152, 6.838, 7.675], [7.251, 0.693, 5.061], [0.417, 4.97, 9.75], [0.529, 8.757, 7.296], [8.372, 9.938, 10.439], [0.458, 9.596, 8.668], [3.5, 6.407, 6.248], [5.766, 5.533, 11.556], [6.832, 5.11, 6.539], [0.654, 3.058, 7.72], [5.507, 4.121, 6.407], [7.067, 10.335, 9.527], [8.375, 7.284, 11.976], [8.277, 5.371, 9.048], [6.113, 8.684, 7.681], [1.339, 2.569, 10.125], [4.537, 4.111, 9.294], [9.37, 5.131, 10.256], [4.323, 5.068, 5.792], [0.274, 9.141, 12.288], [1.614, 9.268, 11.449], [5.537, 4.092, 12.307], [5.189, 3.599, 7.915], [0.341, 2.072, 8.941], [5.562, 2.706, 5.535], [7.168, 6.184, 11.99], [8.28, 10.356, 7.265], [8.747, 0.786, 11.325], [6.818, 10.139, 7.948], [4.544, 0.043, 5.145], [1.733, 4.148, 10.182], [5.471, 2.664, 11.482], [4.853, 9.316, 12.048], [9.528, 9.415, 9.443], [5.759, 1.071, 5.698], [3.595, 9.379, 7.296], [4.666, 6.648, 11.892], [2.978, 4.619, 9.265], [9.48, 6.137, 6.918], [4.419, 2.829, 10.268], [8.721, 3.647, 7.269], [3.735, 7.748, 5.286], [1.516, 9.224, 9.803], [0.486, 8.895, 5.662], [9.274, 2.157, 9.317], [9.488, 6.484, 11.121], [1.92, 6.02, 6.466], [4.563, 8.34, 8.1], [9.039, 3.799, 11.196], [1.916, 9.595, 5.217], [6.902, 2.459, 10.773], [0.292, 7.362, 5.092], [4.157, 8.061, 11.293], [4.003, 0.116, 12.544], [8.717, 0.44, 5.793], [3.476, 9.358, 5.667], [0.119, 4.393, 5.51], [10.071, 3.192, 6.504], [8.493, 2.301, 10.73], [9.642, 1.796, 5.792], [0.574, 0.648, 8.292], [2.596, 7.987, 11.695], [2.565, 0.094, 11.766], [3.73, 10.545, 14.093], [8.234, 5.179, 7.406], [7.895, 8.683, 11.335], [5.866, 0.78, 7.295], [6.609, 6.546, 23.206], [1.538, 0.89, 18.926], [4.86, 7.66, 22.915], [6.836, 7.478, 19.254], [6.608, 5.174, 24.678], [1.454, 5.057, 20.637], [1.362, 3.883, 24.306], [6.697, 6.387, 21.03], [3.111, 5.174, 24.677], [6.226, 9.318, 19.881], [8.361, 9.133, 24.302], [3.059, 2.418, 19.47], [1.363, 10.388, 22.72], [2.923, 1.238, 21.091], [8.272, 5.015, 20.59], [6.446, 3.908, 20.596], [3.109, 6.546, 23.204], [3.11, 10.424, 24.678], [10.11, 1.3, 23.202], [10.11, 5.176, 24.679], [3.111, 2.733, 24.733], [6.611, 7.983, 24.731], [1.579, 10.213, 20.636], [1.362, 5.138, 22.723], [10.258, 7.482, 19.025], [10.101, 5.941, 20.972], [0.602, 3.197, 13.818], [1.577, 6.33, 19.071], [8.894, 8.867, 15.597], [8.359, 5.138, 22.724], [8.361, 3.882, 24.306], [10.067, 0.754, 20.873], [10.11, 2.735, 24.73], [3.11, 7.982, 24.729], [4.86, 2.411, 22.916], [10.11, 7.986, 24.73], [6.742, 1.231, 21.064], [3.22, 3.929, 20.771], [8.574, 8.568, 19.607], [8.359, 10.388, 22.718], [3.226, 8.273, 17.811], [4.716, 3.753, 18.648], [4.927, 1.446, 12.344], [4.621, 2.076, 15.933], [8.36, 7.662, 22.915], [3.052, 6.425, 21.087], [7.144, 2.693, 17.348], [4.671, 9.69, 18.661], [4.778, 6.708, 19.351], [2.356, 10.638, 16.437], [4.151, 3.784, 16.607], [6.61, 1.297, 23.206], [8.382, 6.152, 18.916], [8.757, 4.341, 15.706], [10.11, 10.426, 24.672], [1.362, 9.133, 24.302], [4.86, 10.384, 22.721], [1.362, 2.414, 22.916], [8.094, 10.274, 20.582], [4.827, 5.12, 20.558], [4.861, 5.136, 22.721], [6.611, 2.733, 24.732], [6.611, 10.424, 24.677], [4.861, 9.13, 24.305], [0.922, 5.852, 13.93], [8.36, 2.414, 22.915], [3.11, 1.297, 23.207], [9.992, 1.988, 19.12], [1.36, 7.663, 22.914], [6.586, 2.31, 19.352], [10.109, 6.548, 23.207], [4.861, 3.882, 24.304], [1.695, 4.427, 13.566], [3.235, 9.125, 20.078], [10.326, 1.882, 17.212], [9.849, 9.103, 14.228], [1.469, 1.426, 17.169], [8.164, 0.917, 18.981], [9.601, 0.23, 13.974], [4.279, 6.025, 16.588], [0.512, 8.424, 17.54], [3.24, 8.168, 15.368], [5.97, 4.412, 15.544], [0.968, 3.336, 19.752], [4.911, 9.808, 16.616], [0.922, 8.822, 14.955], [1.907, 8.848, 16.539], [7.48, 2.253, 14.519], [3.046, 7.399, 19.445], [0.574, 8.555, 20.412], [8.945, 7.612, 13.445], [5.788, 7.533, 14.874], [4.76, 1.171, 18.969], [2.995, 4.218, 14.722], [3.999, 10.976, 15.68], [5.986, 7.934, 17.531], [8.636, 3.356, 19.612], [2.527, 2.836, 17.424], [7.38, 3.389, 15.744], [4.728, 7.664, 16.145]]}, "run_times": ["melt and quench of 2 cells with the learned potential PET-MAD, 64 runs (172 atoms): 3,551 to 6,414 s each on 4 vCPUs (AMD EPYC, Intel Xeon).", "r²SCAN relaxation, 128 runs (172 atoms): 168 to 1,793 s each on 16 vCPUs (AMD EPYC, Intel Xeon).", "HSE06 single point, 2 runs (172 atoms): 1,101 to 1,253 s each on 16 vCPUs (AMD EPYC, Intel Xeon)."]}